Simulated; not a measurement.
{"fragment": "Mo(CO)6", "formula": "MoC6O6", "covered_by": "H*, 20 in the cell, or 11.4 a nm²", "face": "Mo(110)", "about": "Part of a network of reactions for the thermal atomic layer deposition of Mo on itself. The slab was cut from the crystal at rev-vdW-DF2's lattice (a = 3.149 Å), and is 6.7 Å thick, with its lowest 50% of atoms held. In rev-vdW-DF2's tests of this slab with Cl, CO and an adatom, a finer k-mesh than the energies' moved an energy of adsorption by up to 0.03 eV (1.5%), a wider cell (where the site was the same) by 0.02 eV (0.8%), and more held layers by 0.02 eV (0.9%), where the percentages are of those energies' mean size. ", "method": "Plane-wave PAW DFT in our DFT code. rev-vdW-DF2 made the structures and vibrations, from starts that learned potentials proposed, and r²SCAN+rVV10, optB88-vdW and RPBE are single points on those structures. optB88-vdW is close kin to rev-vdW-DF2, so their agreement shows little. RPBE has no dispersion, so it binds large fragments too weakly, to the slab and to each other. A star marks what is adsorbed. Energies are electronic, with no zero-point energy unless they say so. PET-MAD ran with D3 dispersion. The slab is Mo100, with its lowest 50 atoms held, in a cell of 1.75 nm² by 25 Å, with a dipole correction. Its k-mesh is 2×2 shifted for structures and 3×3 for energies, which are extrapolated from a Gaussian smearing of 0.2 eV. Each energy had a search for lower electronic states. rev-vdW-DF2's also tested for a magnet, and the other methods have spin only where it found one. In a bond or a structure the slab's atoms are marked (s) and the layer's (l), and z is from the slab's highest atom under the layer alone. Atoms count as bonded within 1.22 times the sum of their covalent radii plus 0.1 Å, and hollows of different stacking aren't told apart. Wavenumbers are with the slab held still, so by the reduced mass the stretch of a bond to one of its atoms is too low, by up to about half where that atom is much the lighter. The layer is held still too, so the stretch of a heavy atom's bond to one of its light atoms can be several times too low. The layer's copies are spectators, and whatever the equation names is added to them. Every structure has that same count, which stay whole on the slab but are arranged anew, and its energy is taken against the layer alone, as its own search arranged it, which needn't be the lowest way. What is added can squeeze the spectators into the rest of a small cell, which can cost more than on a wide face at this coverage. Only a metal atom that is added, bare or in a complex, may bond to spectators, and not if one of its ligands is their like. Any other bond to one counts as another species, and so as another step. Whether such a layer would form, or last at a process's temperature, isn't tested here.", "the_layer_alone_in_rev-vdW-DF2": {"copies_by_their_bonds": {"H to 3 Mo": 20}}, "known_errors": ["Against 9 binding energies of H, O and small molecules on Ru, Rh and Ir, derived from measurements, the mean absolute error was 0.33 eV (29% of the mean size) in rev-vdW-DF2, 0.49 (43%) in r²SCAN+rVV10, 0.33 (29%) in optB88-vdW and 0.29 (25%) in RPBE. In rev-vdW-DF2, all of them were too strong. RPBE's error is mostly that of NH₃ and two alkanes, which it binds too weakly or not at all. In rev-vdW-DF2, 7 differences between them of over 0.2 eV (0.61 on average) were 25% off, and 100% had the right sign. So rev-vdW-DF2 missed our pass mark (0.2 eV and 25%, with differences under 50% off and 85% right in sign). Trends between faces are barely tested. No measured case had a halogen, a precursor or a large ligand, or was on Mo or a compound.", "In all 26 whole reactions that were checked against tabulated enthalpies (of metal halides, carbonyls and RuO₄), all four methods put the way from the gaseous precursor to the film too far uphill, by a mean 1.6 to 1.9 eV a molecule (47% to 57% of the mean size). Their spread doesn't show this error, and how it's shared among the steps is unknown.", "That check is of clean faces. Among spectators only two values were checked, water's binding among O on Ru and CO's barrier to burning among O on Rh (with 0.44 of a layer, against the measured 0.5), and the mean absolute error was 0.18 eV (20% of the mean size) in rev-vdW-DF2, 0.33 (37%) in r²SCAN+rVV10, 0.18 (21%) in optB88-vdW and 0.27 (30%) in RPBE. These are too few for a pass.", "A lower arrangement may exist. A fragment that is no step's reactant has seldom had such a start.", "Of 161 random states and tops on covered faces, a search twice as long from another seed found one lower by over 0.1 eV for 29 (18%), by 1.12 eV at most, and only a higher one for 25. It found one for 1 of the 2 that had none.", "In 14 random cases with no spin in the narrower cells, VASP's r²SCAN+rVV10 gave the saddles' heights over their two ends within 0.008 eV of this program's on average (1.0% of their mean size), and 0.04 eV at worst."], "search": "The learned potential PET-MAD relaxed 56 starts, and then 32 changes to the lowest. The starts brought the free molecule down onto the layer or into a hole in it, or took its poses from the clean face, so a lower form may lie behind a barrier. Another learned potential relaxed the lowest again. DFT relaxed 4 of the proposed structures.", "reaction": "Mo(CO)6(g) → Mo(CO)6*", "its_energy_eV": {"covered": {"rev-vdW-DF2": -3.77, "r²SCAN+rVV10": -4.31, "optB88-vdW": -3.48, "RPBE": -1.01, "range": "3.30 eV, 105% of their mean size (0.83 eV without RPBE)", "signs": "agree"}, "clean": {"rev-vdW-DF2": -4.69, "r²SCAN+rVV10": -5.26, "optB88-vdW": -4.4, "RPBE": -2.05}}, "rise_from_the_clean_face_eV": {"rev-vdW-DF2": 0.92, "r²SCAN+rVV10": 0.95, "optB88-vdW": 0.92, "RPBE": 1.04, "range": "0.12 eV, 13% of their mean size (0.03 eV without RPBE)", "signs": "agree"}, "entrance": "PET-MAD pressed the molecule through the layer onto the slab and lifted it off in several ways, and DFT relaxed only the highest point of the lowest one or two, with the height of its centre held and springs that keep its bonds from stretching far, which can raise it. A point whose layer then moved by over 0.8 Å is passed over, so the easiest way in may be lower. It lay 3.8 Å from the slab, and at -0.25 eV against the free molecule in rev-vdW-DF2. So no clear barrier over the gas was seen, but the potential may hide one further in.", "in_rev-vdW-DF2": {"bonded": "Mo to 4 Mo; C to 3 Mo (×3); O to 2 Mo (×2); O to 1 Mo", "bonded_on_the_clean_face": "Mo to 4 Mo; C to 3 Mo (×3); O to 1 Mo; O to 2 Mo; O to 3 Mo", "bonds_to_the_slab_Å": {"Mo1–Mo(s)": [2.71, 3.02, 3.06, 3.34], "C6–Mo(s)": [2.09, 2.22, 2.29], "O7–Mo(s)": [2.13, 2.33], "C8–Mo(s)": [2.09, 2.47, 2.62], "O9–Mo(s)": [2.27], "C12–Mo(s)": [2.02, 2.22, 2.37], "O13–Mo(s)": [2.14, 2.28]}, "own_bonds_Å": {"Mo1–C2": 2.01, "C2–O3": 1.15, "Mo1–C4": 2.04, "C4–O5": 1.15, "Mo1–C6": 2.26, "C6–O7": 1.36, "Mo1–C8": 2.23, "C8–O9": 1.24, "Mo1–C10": 2.03, "C10–O11": 1.15, "Mo1–C12": 2.44, "C12–O13": 1.35}, "bader_charge_e": -2.8, "bader_charges_e": {"Mo1": 1.23, "C2": 0.9, "O3": -1.09, "C4": 0.85, "O5": -1.1, "C6": -0.23, "O7": -1.05, "C8": 0.25, "O9": -1.1, "C10": 0.89, "O11": -1.09, "C12": -0.2, "O13": -1.06}, "work_function_eV": {"the_layer_alone": 4.84, "with_it": 5.13}, "wavenumbers_cm-1": "39 51 60 65 77 82 111 118 153 172 234 243 275 285 308 318 322 351 363 393 394 404 408 416 426 437 455 460 491 528 536 550 563 1029 1037 1442 1976 1993 2025", "to_the_nearest_spectators_Å": ["C8–H(l) 2.43", "O9–H(l) 2.52", "O9–H(l) 2.53"], "structure_Å": "Mo1 0.00 0.00 2.29; C2 1.03 -1.15 3.58; O3 1.64 -1.80 4.30; C4 -1.74 -0.16 3.35; O5 -2.70 -0.29 3.97; C6 2.04 0.08 1.32; O7 3.33 0.11 1.74; C8 -0.40 -2.12 1.71; O9 -0.41 -3.25 2.24; C10 0.58 1.54 3.48; O11 0.93 2.40 4.15; C12 -1.00 2.00 1.29; O13 -1.39 3.23 1.70; Mo(s) -1.25 -1.41 -0.06; Mo(s) -2.17 1.01 -0.02; Mo(s) 1.44 -1.40 -0.02; Mo(s) 0.62 1.25 -0.03; Mo(s) 3.33 1.25 -0.06; Mo(s) 4.22 -1.28 0.09; Mo(s) -0.28 -3.97 0.08; Mo(s) -0.13 3.85 0.09; Mo(s) -2.92 3.75 0.09; H(l) -2.70 -2.37 0.99; H(l) 1.03 -4.94 1.06; H(l) -1.79 -4.96 1.00"}, "run_times": ["a search for a fragment's layers with the learned potential PET-MAD (142 atoms): 2,122 s on 16 vCPUs (AMD EPYC).", "anneals by molecular dynamics, and relaxations with a learned potential, and not DFT (120 atoms): 104 s on one shared H100.", "relaxations with a learned potential, and not DFT, 2 runs (120 to 133 atoms): 1 to 3 s each on one shared H100.", "rev-vdW-DF2 relaxation of a slab in our DFT code, 8 runs (120 to 133 atoms): 72 to 548 s each on 16 vCPUs (AMD EPYC).", "rev-vdW-DF2 single point on a slab in our DFT code, with a search for lower electronic states, 5 runs (120 to 133 atoms): 46 to 565 s each on 16 vCPUs (AMD EPYC).", "a search for a fragment's poses with the learned potential PET-MAD (113 atoms): 598 s on 16 vCPUs (AMD EPYC).", "a search for a fragment's poses among spectators with the learned potential PET-MAD, 2 runs (133 atoms): 1,009 to 1,370 s each on 16 vCPUs (AMD EPYC, Intel Xeon).", "r²SCAN+rVV10 single point on a slab in our DFT code, with a search for lower electronic states, 4 runs (120 to 133 atoms): 276 to 389 s each on 16 vCPUs (AMD EPYC).", "optB88-vdW single point on a slab in our DFT code, with a search for lower electronic states, 4 runs (120 to 133 atoms): 72 to 139 s each on 16 vCPUs (AMD EPYC).", "RPBE single point on a slab in our DFT code, with a search for lower electronic states, 4 runs (120 to 133 atoms): 81 to 120 s each on 16 vCPUs (AMD EPYC).", "rev-vdW-DF2 force constants of an adsorbate by finite differences in our DFT code, 3 runs (133 atoms): 723 to 1,297 s each on 16 vCPUs (AMD EPYC).", "rev-vdW-DF2 relaxation with a molecule's height held in our DFT code, with the learned potential PET-MAD choosing the steps, 2 runs (133 atoms): 386 to 448 s each on 16 vCPUs (AMD EPYC).", "a run of our DFT code that needed more memory, 2 runs (120 to 133 atoms): 189 to 216 s each on 16 vCPUs (AMD EPYC).", "rev-vdW-DF2 single point on a slab in our DFT code, with a search for lower electronic states, 2 runs (120 to 133 atoms): 296 to 518 s each on 32 vCPUs (AMD EPYC)."]}